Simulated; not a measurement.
{"molecule": "Fe(CO)3(SMe2)", "what": "The cross section and rate for the ionisation of tricarbonyl(dimethyl sulfide)iron by electrons, with its polarisability, in the gas", "formula": "C5H6FeO3S", "ligands": {"CO": "carbonyl", "SMe2": "dimethyl sulfide"}, "about": "Each species is calculated as one molecule in vacuum, in its lowest form found. Molecules are chosen to fill series, and some have never been made.", "series": ["The ions of M(CO)3(SMe2), in the gas", "The ions of Fe(CO)3L (L neutral), in the gas"], "method": {"structure": "The lowest form found of the neutral, a triplet, from starts that the learned potential OrbMol-v2 proposed. It was relaxed in ωB97X-D3(BJ), in PySCF.", "cross_section": "The binary-encounter-Bethe (BEB) model of Kim and Rudd (Phys. Rev. A 50, 3954), a formula with no fitted constant, on the binding and kinetic energies of Hartree–Fock orbitals from PySCF 2.15.1. Those are in def2-TZVP. The level with the largest share (67%) of the orbital that ωB97X-D3(BJ)'s ion lacks is moved to ωB97M-V's vertical ionisation energy, as is any that lies above that, and the others keep Hartree–Fock's energies, which are often too deep. The rates depend strongly on those levels, so they're rougher than the peak. It's the total over all the ions that a collision gives, but leaves out excitation followed by autoionisation. Orbitals of like energies are listed together. Atoms beyond Ne have that basis uncontracted, and SBKJC core potentials, after Huo and Kim (Chem. Phys. Lett. 319, 576). Ionisation from those cores is left out.", "on_G₀W₀'s_levels": "The same sum, on ωB97X-D3(BJ)'s orbitals in that basis, with their binding energies from PySCF's G₀W₀ (density-fitted, by analytic continuation), and with no level moved. Each estimates a band of the photoelectron spectrum, without spin–orbit coupling, though beyond about 20 eV a real band often breaks up into satellites. Levels that DFT puts deeper than 40 eV only keep DFT's energies, and are marked so. A level's make-up is Löwdin's, in the free atoms' orbitals. Each spin has levels of its own, which only roughly stand for the ion's multiplets.", "dipole_and_polarisability": "ωB97M-V without its VV10 term, in PySCF, with all electrons in x2c-TZVPPall and diffuse functions. The polarisability is the electronic part alone, from the dipole in small static fields."}, "checks_against_measurements": ["On 1 measured peak cross section of a transition metal's compound, BEB on Hartree–Fock's levels is off by 0.30 Å² (2.0%), but that is too few to judge. BEB on G₀W₀'s levels is off by 9.7%.", "The rates, and the cross sections away from the peak, aren't checked.", "On 23 measured first photoelectron bands of transition metals' compounds (mostly closed shells), G₀W₀ is off by a mean of 0.25 eV (2.6%) and at most 0.7 eV, which passes the limit of 5% that was set beforehand. Their deeper levels aren't checked.", "On 16 measured polarisabilities (of hydrides, halides, three metallocenes and OsO4), ωB97M-V is off by a mean of 0.31 Å³ (3.6%), which passes the limit of 6% that was set beforehand, as do its trends. It had no case like this one, so this counts as unchecked."], "doubts": ["Some of these results are doubtful; see the notes after them."], "vertical_ionisation_energy_eV": {"ωB97M-V": 6.86, "PBE0-D3(BJ)": 7.03, "r²SCAN-D4": 7.41, "B2GP-PLYP-D3(BJ)": 6.9}, "Hartree–Fock_orbitals_[binding_eV,kinetic_eV,electrons]": [[6.4, 47.1, 1, "moved to the ionisation energy"], [6.5, 59.0, 1, "moved to the ionisation energy"], [9.8, 136.8, 1], [11.1, 40.0, 1], [11.6, 25.0, 1], [12.1, 98.1, 1], [12.4, 105.5, 1], [13.5, 46.7, 1], [13.9, 26.9, 1], [14.7, 92.8, 1], [14.9, 29.2, 1], [14.9, 61.9, 1], [15.1, 54.0, 1], [15.4, 73.4, 1], [15.7, 56.2, 3], [15.9, 57.3, 2], [16.3, 53.1, 1], [16.6, 29.0, 2], [16.6, 93.0, 1], [16.7, 52.4, 2], [17.0, 32.2, 1], [17.1, 59.5, 2], [17.3, 51.8, 3], [17.4, 126.0, 1], [17.7, 27.0, 1], [17.8, 29.9, 1], [17.8, 53.8, 1], [18.1, 77.5, 2], [18.3, 45.5, 1], [18.6, 119.5, 1], [19.0, 124.3, 1], [20.5, 80.0, 1], [20.9, 81.7, 1], [21.1, 67.4, 3], [21.9, 58.3, 1], [23.6, 26.4, 2], [27.2, 34.1, 2], [30.6, 21.6, 2], [39.5, 76.9, 4], [40.2, 78.0, 2], [68.3, 102.1, 3], [79.9, 105.4, 3], [109.7, 55.8, 1], [119.5, 56.8, 1], [307.9, 436.1, 10], [560.8, 794.4, 6]], "BEB_cross_section_Å²": {"8 eV": 0.26, "10 eV": 0.717, "12 eV": 1.21, "15 eV": 2.21, "20 eV": 5.2, "30 eV": 11.1, "50 eV": 16.8, "70 eV": 18.6, "100 eV": 18.9, "200 eV": 16.1, "500 eV": 10.0, "1000 eV": 6.26}, "its_peak": {"eV": 90, "Å²": 19.0}, "BEB_rate_coefficient_for_Maxwellian_electrons_m³_per_s": {"kT = 2 eV": {"value": 8.3e-16, "with_the_methods'_highest_and_lowest_ionisation_energies": [6e-16, 8.3e-16]}, "kT = 3 eV": {"value": 4.3e-15, "with_the_methods'_highest_and_lowest_ionisation_energies": [3.5e-15, 4.3e-15]}, "kT = 5 eV": {"value": 2.2e-14, "with_the_methods'_highest_and_lowest_ionisation_energies": [2e-14, 2.2e-14]}, "kT = 10 eV": {"value": 1.1e-13, "with_the_methods'_highest_and_lowest_ionisation_energies": [1.1e-13, 1.1e-13]}}, "on_G₀W₀'s_levels": {"G₀W₀_levels_[binding_eV,kinetic_eV,electrons,make-up]": [[6.8, 106.6, 1, "53% Fe 3d"], [7.1, 136.5, 2, "76% Fe 3d"], [7.5, 131.9, 2, "56% Fe 3d"], [7.9, 117.5, 1, "53% Fe 3d"], [8.4, 157.0, 2, "84% Fe 3d"], [10.5, 33.6, 1, "73% S 3p"], [10.6, 56.4, 1, "58% S 3p, 23% Fe 3d"], [12.6, 29.7, 1, "49% S 3p, 23% C 2p"], [12.7, 35.8, 1, "45% S 3p, 23% C 2p"], [13.7, 59.4, 2, "35% C 2s, 25% C 2p"], [13.8, 30.1, 2, "55% C 2p, 22% H 1s"], [14.0, 79.0, 2, "27% Fe 3d, 26% O 2p"], [15.0, 53.9, 9, "62% O 2p, 30% C 2p"], [15.1, 37.9, 1, "48% C 2p, 25% O 2p"], [15.1, 45.7, 1, "46% O 2p, 39% C 2p"], [15.2, 31.9, 1, "56% C 2p, 31% H 1s"], [15.3, 51.3, 3, "53% O 2p, 33% C 2p"], [15.4, 47.5, 1, "34% O 2p, 33% C 2p"], [15.6, 27.5, 2, "54% C 2p, 24% H 1s"], [16.2, 24.6, 2, "56% C 2p, 28% H 1s"], [16.3, 28.0, 2, "48% C 2p, 22% H 1s"], [18.1, 71.4, 4, "55% O 2p, 20% O 2s"], [18.5, 59.5, 2, "35% O 2p, 28% C 2s"], [20.7, 26.9, 2, "29% S 3s, 24% H 1s"], [23.8, 34.9, 2, "53% C 2s, 34% H 1s"], [26.0, 21.6, 2, "38% S 3s, 31% C 2s"], [33.9, 78.4, 6, "58% O 2s"], [61.0, 102.8, 3, "99% Fe 3p", "DFT's"], [63.8, 103.9, 3, "99% Fe 3p", "DFT's"], [96.4, 55.8, 1, "96% Fe 3s", "DFT's"], [99.0, 56.2, 1, "96% Fe 3s", "DFT's"], [281.8, 435.5, 10, "99% C 1s", "DFT's"], [524.5, 793.7, 6, "100% O 1s", "DFT's"]], "BEB_cross_section_Å²": {"8 eV": 0.204, "10 eV": 0.889, "12 eV": 1.69, "15 eV": 3.15, "20 eV": 7.7, "30 eV": 14.9, "50 eV": 21.4, "70 eV": 23.4, "100 eV": 23.5, "200 eV": 19.8, "500 eV": 12.3, "1000 eV": 7.64}, "its_peak": {"eV": 86, "Å²": 23.7}, "BEB_rate_coefficient_for_Maxwellian_electrons_m³_per_s": {"kT = 2 eV": 1e-15, "kT = 3 eV": 5.8e-15, "kT = 5 eV": 3.1e-14, "kT = 10 eV": 1.5e-13}, "agreement": "Its first level, at 6.82 eV, is 1% below ωB97M-V's vertical ionisation energy. Its peak is 25% above that on Hartree–Fock's levels, and its rate at kT = 3 eV is 36% above theirs."}, "in_ωB97M-V": {"dipole_moment_D": 5.91, "mean_polarisability_Å³": 19.1}, "atoms_in_ωB97X-D3(BJ)_Å": "Fe 0.000 0.000 0.000; C -0.276 -0.255 -1.799; O -0.426 -0.394 -2.928; C -0.117 1.835 0.060; O -0.173 2.980 0.066; C 1.831 -0.171 0.039; O 2.973 -0.264 0.032; C -0.929 -2.962 1.010; S -1.209 -1.261 1.522; C -2.924 -1.054 1.024; H 0.126 -3.190 1.212; H -1.568 -3.639 1.595; H -1.125 -3.080 -0.064; H -3.198 -0.011 1.232; H -3.569 -1.724 1.610; H -3.042 -1.250 -0.051", "notes_on_the_results": {"doubts": ["The methods disagree on the spin of Fe(CO)3(SMe2): the singlet is lower in B2GP-PLYP-D3(BJ), by up to 1.73 eV. The relaxed Fe(CO)3(SMe2) is taken as the triplet in every method.", "In the reference determinant of B2GP-PLYP-D3(BJ), Fe(CO)3(SMe2) is a mixture of spins (⟨S²⟩ is 2.72, against 2.00 for a pure triplet), which makes B2GP-PLYP-D3(BJ) less sure."]}, "run_times": ["ωB97X-D3(BJ) relaxations of a neutral species, with its vibrations, and its single points in four functionals and with spin–orbit coupling, and its ions at that structure, its Hartree–Fock orbitals and its dipole in small fields, in PySCF (16 atoms): 3,244 s on 8 vCPUs (AMD EPYC).", "ωB97X-D3(BJ) single points of a neutral and its cation, with the neutral's Hartree–Fock orbitals and G0W0 levels, in PySCF (16 atoms): 442 s on 8 vCPUs (Intel Xeon)."]}